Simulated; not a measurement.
{"formula": "PdP3O9", "space_group": "Cc", "property": "effective masses", "method": {"name": "r²SCAN without spin–orbit coupling or phonons, as the bare bands' conductivity masses, averaged over each edge's carriers at 300 K", "program": "The DFT code and BoltzTraP2 26.3.1"}, "notes": ["A carrier's mass is the harmonic mean over directions.", "The distance to the next band is the least at one k-point, among the states within 0.1 eV of the edge.", "A density-of-states mass is that of one band with both spins which would hold as many carriers.", "The moments are held in their order, which a real crystal may have lost at 300 K. Another order, even of nearly the same energy, can halve or double a heavy mass.", "Coordinates of k are in the reciprocal axes of the conventional cell.", "The remaining notes are on the crystal's structure and ground state.", "r²SCAN can choose the wrong magnetic order, or give one to a crystal that really has none."], "caution": "Some of these results are doubtful; see the notes after them.", "values": {"electron_mass_mₑ": 6.4, "electron_masses_by_direction_mₑ": {"at 9° from the normal to the bc plane": 3.0, "along b": 8.6, "at 9° from c": 47}, "electron_density_of_states_mass_mₑ": 7.5, "effective_density_of_conduction_states_at_300_K_per_cm3": 5.1e+20, "conduction_bottom_at": "near k = (0.59, 0, −0.51)", "distance_to_the_next_conduction_band_of_its_spin_eV": 0.0, "distance_to_the_conduction_bottom_of_the_other_spin_eV": 0.42, "hole_mass_mₑ": 5.3, "hole_masses_by_direction_mₑ": {"at 3° from [10−1]": 2.7, "along b": 7.3, "at 21° from [101]": 16}, "hole_density_of_states_mass_mₑ": 4.1, "effective_density_of_valence_states_at_300_K_per_cm3": 2.1e+20, "valence_top_at": "Γ", "distance_to_the_next_valence_band_of_its_spin_eV": 0.0, "distance_to_the_valence_top_of_the_other_spin_eV": 0.75}, "structure": {"cell": {"a": 13.414, "b": 6.46, "c": 9.552, "beta": 128.98}, "sites": [["Pd", "4a", 0, 0.2414, 0], ["P", "4a", 0.1335, 0.0996, 0.8131], ["P", "4a", 0.2421, 0.4415, 0.7337], ["P", "4a", 0.3613, 0.0809, 0.6811], ["O", "4a", 0.0204, 0.1068, 0.8067], ["O", "4a", 0.127, 0.039, 0.1803], ["O", "4a", 0.1535, 0.4144, 0.0801], ["O", "4a", 0.1628, 0.3238, 0.7795], ["O", "4a", 0.2638, 0.0544, 0.0071], ["O", "4a", 0.2763, 0.2767, 0.6466], ["O", "4a", 0.3572, 0.4728, 0.4089], ["O", "4a", 0.3853, 0.0291, 0.3395], ["O", "4a", 0.4734, 0.139, 0.694]], "relaxed_in": "r²SCAN", "starting_structure": "a calculated one from the Alexandria database"}, "ground_state": {"method": "r²SCAN", "program": "dft", "energy_above_hull_meV_per_atom": 22, "magnetic_order": "ferromagnetic", "kind_of_order_is_decided_in_this_method": false}, "notes_on_the_results": {"notes": ["HSE06 puts the conduction bottom at Γ, so the electrons' masses may differ from these.", "The gap of these bands, 0.92 eV, is well under HSE06's, 2.42, so their edges may be other states than the real ones, or have other shapes.", "The remaining notes are on the crystal's structure and ground state.", "The crystal lies 22 meV per atom above another structure of this formula, one built by analogy with a form of IrP₃O₉, in space group P-1.", "The magnetic order is undecided, since the lowest states are too close to rank with confidence.", "The gap depends on the order: in r²SCAN and on the same k-points, another state, with opposed spins and no net moment, has a gap that is 0.13 eV wider.", "Without a U, the gap in r²SCAN of a compound with moments on an open d shell can be several times too narrow."], "on_the_method": {"known_error": "We have no test on magnets or on bands as narrow as its electrons' and holes', whose masses depend strongly on the functional, and whose real carriers often hop as small polarons."}}, "run_times": {"this_property": ["r²SCAN single point with band energies, 6 runs (26 atoms, 144 k-points, spin-polarised): from 31 s (bands at 1 k-point) to 2.6 min (bands at 320 k-points) on 16 vCPUs (AMD EPYC), summing to 10 min.", "BoltzTraP2, band interpolation and Boltzmann transport (26 atoms, 6 bands, 449 irreducible k-points): 7 s on 4 vCPUs (AMD EPYC).", "Together these used 2.7 vCPU-hours."]}}